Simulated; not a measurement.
{"formula": "CdZnGe2P4", "space_group": "I-4", "property": "point defect", "of": {"defect": "Ge vacancy", "site": ["Ge", "2d", 0, 0.5, 0.75]}, "method": {"name": "r²SCAN supercell at one k-point, searched from several starting structures in PBEsol, corrected for its size, and set against HSE06's band edges", "program": "VASP 6.6.1, with our DFT code for the band edges and the permittivity, and pydefect 0.10.1 for the correction", "known_error": "This sort of defect wasn't checked systematically, but donors' levels deeper than 0.1 eV were 0.4 eV from measured ones on average, and anion vacancies' 0.6 eV; formation energies were 0.5 eV off for Schottky and Frenkel pairs, nearly all in halides, and a like calculation of neutral oxygen vacancies was 0.8 eV off."}, "notes": ["The remaining notes are on the crystal's structure and ground state.", "The gap in r²SCAN is typically 20 to 30% too narrow, by our tests."], "caution": "Some of these results are doubtful; see the notes after them.", "structure": {"cell": {"a": 5.594, "c": 10.817}, "sites": [["Cd", "2a", 0, 0, 0], ["Zn", "2c", 0, 0.5, 0.25], ["Ge", "2b", 0, 0, 0.5], ["Ge", "2d", 0, 0.5, 0.75], ["P", "8g", 0.2311, 0.2379, 0.6302]], "relaxed_in": "r²SCAN", "starting_structure": "a calculated one from the Open Quantum Materials Database"}, "values": {"host_band_gap_eV": 1.84, "stable_charges": null, "transition_levels": [{"charges": "+2/0", "above_valence_band_eV": 0.27, "below_conduction_band_eV": 1.58}, {"charges": "0/-2", "above_valence_band_eV": 1.61, "below_conduction_band_eV": 0.23}, {"charges": "-2/-3", "above_valence_band_eV": null, "below_conduction_band_eV": null}, {"charges": "-3/-4", "above_valence_band_eV": null, "below_conduction_band_eV": null}], "formation_energy_with_fermi_level_at_valence_band_top_eV": {"+2": 1.18, "+1": 1.48, "0": 1.72, "-1": 3.36, "-2": 4.95, "-3": null, "-4": 8.56}, "formation_energy_with_fermi_level_in_mid_gap_eV": 1.72, "growth_for_these_energies": {"favours_the_defect": "most", "chemical_potentials_from_elements_at_0_K_eV": {"Ge": -0.07}, "in_equilibrium_with": ["the phases into which the crystal would decompose, in its place", "solid CdGeP₂ from the Materials Project", "solid CdP₂ from the Materials Project"]}, "opposite_growth": {"chemical_potentials_from_elements_at_0_K_eV": {"Ge": 0.0}, "in_equilibrium_with": ["the phases into which the crystal would decompose, in its place", "elemental Ge"], "adds_to_formation_energy_eV": 0.07}, "unpaired_electrons": {"+2": 0, "0": 0, "-2": 0, "-3": 1, "-4": 0}}, "ground_state": {"method": "r²SCAN", "program": "our DFT code", "energy_above_hull_meV_per_atom": 12, "magnetic_order": "none"}, "notes_on_the_results": {"notes": ["Charges from +2 to −4 were calculated, in a supercell of 48 atoms whose images lie 10.4 Å apart. There, at one mean-value k-point, away from Γ, VASP relaxed 42 defect structures with PBEsol, and then, with r²SCAN, the best at each charge that the defect held. A relaxation stops, often at its first step in the second functional, once it is predicted to gain under 4 meV more in the first or 8 meV in the second, and that gain is counted. One that runs out of steps may have up to 50 meV left. The size correction (after Kumagai and Oba) uses a static permittivity of 12.8 to 12.9 by axis. Of two sites it is on the one that is lowest at a charge of −4, by 0.19 eV in PBEsol. Its other charges were started only there, and on another site its levels may differ.", "Aligned by the mean electrostatic potential, HSE06's valence-band top lies 0.27 eV below r²SCAN's, and its conduction-band bottom 0.19 eV above r²SCAN's, whose gap is 1.38 eV with the supercell's settings. Unless it is said below, a deep level stays put while those edges move, so its depth changes by that edge's shift.", "The level (+2/0) takes more than one electron at once, but there the charge +1 lies 0.03 eV higher, so near that a negative U isn't shown. The level (0/−2) takes more than one electron at once, but there the charge −1 lies 0.02 eV higher, so near that a negative U isn't shown.", "At a charge of −4, its 4 nearest P (at first 2.35 Å away) move about 0.2 Å inwards. At a charge of −2, one P atom nearby moves 1.8 Å towards the site, and then has 2 P at 2.24 Å and 1 Cd at 2.64 Å. At a charge of 0, one P atom nearby moves 2.4 Å, into the empty site, and then has 3 P at 2.24 Å. At a charge of +2, one P atom nearby moves 2.3 Å, into the empty site, and then has 3 P at 2.24 Å.", "These energies put the crystal 12 meV per atom above its competing phases of other formulas, which is within the functional's error, so it is taken as level with them, which narrows the chemical potentials' range or fixes them.", "The following capture's numbers are only for information, and aren't settled, since the energy of one of its two charges isn't. At a charge of −4 the defect can capture a hole from the valence-band top, which frees 1.33 eV. Its luminescence isn't settled, since with the atoms held the charge of −3 came out below its relaxed state, so these numbers are only for information. The relaxation is −0.61 eV within the cell, and −0.20 eV with the correction for its size, which would put the emission's peak at 1.53 eV. This capture is at the level (−3/−4), 1.33 eV above the valence-band top and 0.51 eV below the conduction-band bottom. That isn't among the levels above, since the state at a charge of −3 misses being stable by 0.47 eV where it comes nearest. In that state, with one unpaired electron and 54% of the atoms' spin on two P, one P atom nearby moves 2.2 Å, into the empty site, and then has 3 P at 2.22 to 2.55 Å.", "At a charge of −2 or above, the vacancy's holes can bond the anions around it in many ways. So further starting structures brought those anions together, or moved one towards the empty site. The most promising new structures, if any, were also relaxed in r²SCAN, and count where it finds them clearly lower. A still lower one isn't ruled out. That near the valence-band top, and at so high a charge, (+2/0) may not lie in the gap at all, given the error of the correction for the cell's size. That near the conduction-band bottom, and at so high a charge, (0/−2) may not lie in the gap at all, given the error of the correction for the cell's size.", "At a charge of −3 the search missed a lower structure, that of the next charge, so its energy and levels aren't settled.", "These numbers aren't settled, and are only for information. The charges that came out stable are +2, 0, −2 and −4. With the Fermi level at the valence-band top, the formation energy came out at 7.23 eV at a charge of −3. Counted from the valence-band top, the runs put the level (−2/−4) at 1.81 eV.", "The size correction reaches 3.0 eV, so the energy at a charge of −4 is less sure. The level (+2/0) lies inside r²SCAN's own valence band, and would leave the gap if it moved with that edge to HSE06's. At a charge of 0 and +2 it has in effect become P on Ge's site beside a vacancy of P. No barrier to that change was calculated, so a plain vacancy may persist, with other levels. Only the nearest neighbours are listed, so longer bonds may be left out."]}, "run_times": {"this_property": ["Our DFT code, r²SCAN single point (8 atoms, 4×4×4 k-mesh): 5 s on 4 vCPUs (Intel Xeon 6975P-C).", "Our DFT code, HSE06 single point with band energies (8 atoms, 5×5×5 k-mesh, bands at 2 k-points): 71 s on 16 vCPUs (AMD EPYC).", "Our DFT code, r²SCAN single point with band energies (8 atoms, 128 k-points, bands at 4 k-points): 6 s on 4 vCPUs (AMD EPYC).", "Our DFT code, r²SCAN DFPT Γ-point phonons, permittivity and Born charges with their ground state (8 atoms, 128 k-points, 9×9×9 k-mesh for the density and further k-points of its own for the field's response): 1.7 min on 16 vCPUs (AMD EPYC).", "pydefect, finite-size charge corrections, 40 runs: 2 to 4 s each on 4 vCPUs, summing to 1.7 min.", "Its runs, timed or not, include those on the perfect crystal, and any on an element, but not those behind its hull of competing phases."]}}